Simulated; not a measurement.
{"formula": "NaNpF4", "space_group": "I4_1/amd", "property": "altermagnetism and spin splitting", "method": {"name": "r²SCAN+U (U = 1 eV on Np)", "program": "dft", "known_error": "Its classing of a given order agreed with a second analysis for all 137 antiferromagnets in our tests, so it is as sure as the calculated order and structure."}, "notes": ["In the calculated order, spins are opposed in all of the Np–Np pairs at 3.98 Å and in none at 5.59 Å. The real crystal's pattern can be another.", "The values leave out spin–orbit coupling.", "The remaining notes are on the crystal's structure and ground state.", "The moments on neptunium are the spins alone, without the orbital moment, which opposes the spin and is usually as large or larger. The real moments on neptunium, and their order, may be quite different, or they may vanish.", "With spin–orbit coupling a gap in r²SCAN+U is usually too narrow, so it needn't be nearer the real one than the gap without.", "r²SCAN+U can choose the wrong magnetic order, or give one to a crystal that really has none."], "caution": "The crystal's structure or ground state is in some doubt; see the notes after the results.", "values": {"is_altermagnet": false, "largest_spin_moment_within_a_sphere_μB": 3.52}, "structure": {"origin_choice": 2, "cell": {"a": 5.59, "c": 11.322}, "sites": [["Na", "4a", 0, 0.75, 0.125], ["Np", "4b", 0, 0.25, 0.375], ["F", "16f", 0.2585, 0, 0]], "relaxed_in": "r²SCAN+U (U = 1 eV on Np)", "starting_structure": "a calculated one from the Alexandria database"}, "ground_state": {"method": "r²SCAN+U", "program": "dft", "energy_above_hull_meV_per_atom": 29, "magnetic_order": "antiferromagnetic"}, "notes_on_the_results": {"notes": ["It isn't an altermagnet, since an inversion takes one spin's atoms to the other's, which makes the two spins' bands the same at every k-point. None of the orders that were searched is one.", "The remaining notes are on the crystal's structure and ground state.", "Another structure of this formula, one built by analogy with a form of NaPuF₄, in space group P1, lies 23 meV per atom below the crystal.", "An order of the f orbitals shifts atoms by up to 0.04 Å, which is averaged out in the structure that is given."]}}